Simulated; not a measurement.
{"formula": "InAl3As4", "space_group": "P-43m", "property": "a dopant's or impurity's charge states, levels and formation energy", "of": {"defect": "interstitial Zn"}, "series": ["Guests between the atoms in InAl3As4 (P-43m)", "Zn between the atoms in different crystals"], "results": {"r²SCAN": {"method": {"name": "r²SCAN supercell at one k-point, searched from several starting structures in PBEsol, corrected for its size, and set against HSE06's band edges, with the energies of the states that are stable or nearly so from a larger supercell of 96 atoms", "program": "VASP 6.6.1 for the supercells and the alignment of the band edges, and our DFT code for the host's permittivities, gap in HSE06 and competing phases, with our own scripts for the search, the relaxations and the size correction", "known_error": "As it's run here, against 10 measured levels of interstitials (all in Si or Ge), this method was 0.08 eV off on average, or 7% of the gap (18% at worst), where guessing mid-gap is 27% off. Any that it didn't find in the gap (2) count as at its edge. That passed our mark. The tests of the method as it's run here weren't blind: the calculation, and our rules for which values count, were refined after results on those cases had been seen, though nothing was fitted to them. Formation energies were checked only for 8 interstitial 3d metals in Si, and were 0.43 eV (16%) from measured ones on average, and mostly too low.", "formation_energies": "They are VASP's, all lowered by 0.04 eV, which is our DFT code's difference from it on single points at a charge of +2, each with its own elements. That is because VASP's PAW files here are lighter."}, "values": {"host_band_gap_in_HSE06_eV": 2.15, "stable_charges": [2, 0], "further_charges_may_be_stable": true, "transition_levels": [{"charges": "+2/0", "above_valence_band_eV": 1.32, "below_conduction_band_eV": 0.83}], "formation_energy_with_fermi_level_at_valence_band_top_eV": {"+2": -0.09, "+1": 1.36, "0": 2.55}, "formation_energy_with_fermi_level_in_mid_gap_eV": 2.06, "growth_for_these_energies": {"favours_the_defect": "most", "chemical_potentials_from_elements_at_0_K_eV": {"Zn": 0.0}, "in_equilibrium_with": ["elemental Zn"]}, "capture_of_a_carrier": {"charge_before": 0, "captures": "hole", "zero_phonon_line_eV": 1.19, "relaxation_energy_eV": 0.2, "mean_phonon_energy_meV": null, "huang_rhys_factor": null, "classical_barrier_to_nonradiative_capture_eV": null, "emission_peak_if_radiative_eV": 0.99, "emission_width_at_300_K_eV": 0.25}}, "bader_charges": {"method": "Bader's partition of r²SCAN's density in our DFT code, on VASP's structures and spins, in units of e. They are usually much smaller than formal charges.", "by_the_cell's_charge": {"+2": {"guest": 0.59, "nearest_neighbours": [{"element": "Al", "count": 5, "mean_charge": 2.09, "in_the_perfect_crystal": 2.09}, {"element": "As", "count": 4, "mean_charge": -1.73, "in_the_perfect_crystal": -1.78}]}, "0": {"guest": -0.19, "nearest_neighbours": [{"element": "In", "count": 1, "mean_charge": 0.77, "in_the_perfect_crystal": 0.83}, {"element": "Al", "count": 3, "mean_charge": 2.06, "in_the_perfect_crystal": 2.09}, {"element": "As", "count": 6, "mean_charge": -1.72, "in_the_perfect_crystal": -1.78}]}}}, "second_code": {"method": "Our DFT code repeated the stable states in r²SCAN as single points on VASP's structures and spins, with its own PAW files and its own energies of the elements. It then searched each for a lower electronic state, with the spin free and the atoms held. The structures, the band edges, any change in a larger supercell and any hydrogen-like estimate are taken from the first calculation, so those aren't checked.", "levels_above_valence_band": {"(+2/0)": {"VASP_eV": 1.32, "dft_eV": 1.34, "difference_as_percent_of_the_gap": 1.0}}, "formation_energy_from_the_elements_in_mid_gap": {"VASP_eV": 2.1, "dft_eV": 2.06, "difference_as_percent": -2.0}, "search_by_charge": {"+2": "It found no state more than 0.05 eV lower.", "0": "It found no state more than 0.05 eV lower."}}, "g0w0": {"method": "Our DFT code ran G₀W₀ from r²SCAN, without spin–orbit coupling, on the host's own cell, with a k-mesh of 3×3×3, and on the defect's closed shells, with the supercell's 48 sites and one k-point. A closed shell's quasiparticle gives the level with the atoms held, and our own code corrects that for the cell's size, taking its charge as a point. VASP's energy of the relaxation that follows is added where an electron leaves, and subtracted where one arrives. A level that takes several electrons at once is the mean of its steps. These levels weren't converged in the cell's size or checked against measurements, and a d or f level can depend strongly on the functional from which G₀W₀ starts.", "host's_gap_eV": 2.34, "levels": {"(+2/0)": {"r²SCAN's_level_as_percent_of_HSE06's_gap": 61, "G₀W₀'s_level_above_its_valence_band_eV": 1.43, "as_percent_of_its_gap": 61, "steps": [{"from_charge": 2, "to_charge": 1, "G₀W₀'s_level_with_the_atoms_held_eV": 1.61, "r²SCAN's_relaxation_energy_eV": 0.07, "change_in_a_larger_supercell_eV": 0.01}, {"from_charge": 0, "to_charge": 1, "G₀W₀'s_level_with_the_atoms_held_eV": 1.17, "r²SCAN's_relaxation_energy_eV": 0.2, "change_in_a_larger_supercell_eV": -0.07}]}}}}, "HSE06": {"method": {"name": "HSE06 supercell at one k-point, with the atoms relaxed from where r²SCAN left them after a search in PBEsol, and corrected for its size, with r²SCAN's changes of energy in a larger supercell of 96 atoms", "program": "Our DFT code, after the semilocal runs in VASP 6.6.1, with our own scripts for the search, the relaxations and the size correction", "known_error": "As it's run here, against 9 measured levels of interstitials (all in Si or Ge), this method was 0.13 eV off on average, or 12% of the gap (28% at worst), where guessing mid-gap is 26% off. Any that it didn't find in the gap (2) count as at its edge. That missed our pass mark, since it lacked over a fifth of the levels. It gave no value for 1 more. The tests of the method as it's run here weren't blind: the calculation, and our rules for which values count, were refined after results on those cases had been seen, though nothing was fitted to them."}, "values": {"host_band_gap_eV": 2.15, "stable_charges": [2, 0], "further_charges_may_be_stable": true, "transition_levels": [{"charges": "+2/0", "above_valence_band_eV": 1.36, "below_conduction_band_eV": 0.79}]}}, "DD-RSH-CAM": {"method": {"name": "DD-RSH-CAM supercell at one k-point, with the atoms relaxed from where r²SCAN left them after a search in PBEsol, and corrected for its size, with r²SCAN's changes of energy in a larger supercell of 96 atoms", "program": "Our DFT code, after the semilocal runs in VASP 6.6.1, with our own scripts for the search, the relaxations and the size correction", "known_error": "As it's run here, against 9 measured levels of interstitials (all in Si or Ge), this method was 0.23 eV off on average, or 20% of the gap (54% at worst), and mostly too high, where guessing mid-gap is 26% off. Any that it didn't find in the gap (2) count as at its edge. That missed our pass mark, since it lacked over a fifth of the levels. It gave no value for 1 more. The tests of the method as it's run here weren't blind: the calculation, and our rules for which values count, were refined after results on those cases had been seen, though nothing was fitted to them."}, "values": {"host_band_gap_eV": 2.26, "stable_charges": [2, 0], "further_charges_may_be_stable": true, "transition_levels": [{"charges": "+2/0", "above_valence_band_eV": 1.46, "below_conduction_band_eV": 0.8}]}}}, "agreement": "The functionals r²SCAN, HSE06 and DD-RSH-CAM agree that this defect can turn positive (a donor level), and that it is stable at a charge of +2 and 0. A level counts here however deep it is, and needn't dope the crystal. Further charges may be stable in each. The one level that can be compared is (+2/0): r²SCAN, HSE06 and DD-RSH-CAM put it 61%, 63% and 65% of the way up their gaps, and differ by 4% of the gap. These results aren't independent: the hybrids start from r²SCAN's structures and spins, or from each other's, and try no other charge, and r²SCAN takes HSE06's band edges.", "formation_energy_from_the_elements_in_mid_gap": {"about": "The guest comes from its element at 0 K, and any atom that it replaces returns to its own, so no compound limits their chemical potentials. The Fermi level is in the middle of HSE06's gap, and each method has its own lowest charge there. The elements have r²SCAN's structures and magnetic orders in each method, but for weak moments and moves worth under 0.05 eV, and any change that r²SCAN found in a larger supercell is added in each. Unless it's noted otherwise, the r²SCAN and rev-vdW-DF2 values are VASP's, shifted by our DFT code's difference from it on single points in r²SCAN. The HSE06 value comes from the same code and supercells as its levels, with no dispersion forces. The rev-vdW-DF2 value comes from single points in VASP on r²SCAN's structures and spins, at each charge within 0.5 eV of the lowest in r²SCAN. HSE06's and rev-vdW-DF2's formation energies haven't been checked against measurements.", "r²SCAN": {"program": "VASP, shifted towards our DFT code", "charge": 2, "energy_eV": 2.06}, "HSE06": {"program": "our DFT code", "charge": 2, "energy_eV": 2.02, "by_charge_with_fermi_level_at_valence_band_top_eV": {"+2": -0.13, "0": 2.59}}, "rev-vdW-DF2": {"program": "VASP, shifted towards our DFT code", "charge": 2, "energy_eV": 2.12}, "agreement": {"on_the_sign": "they agree", "spread_eV": 0.1, "spread_as_percent_of_the_mean_size": 5}}, "explaining_quantities": {"about": "These are for the first supercell, and the charges that came out stable, except those whose energy is only an estimate. Each functional relaxes from the last one's structure, and stops once it's predicted to gain under 8 meV more (16 in r²SCAN, after its first step), so distances may be a few hundredths of an Å off its own minimum, or still the last one's. One k-point can split bonds that should be equal, by as much as 6% for a soft centre in a narrow gap, and so a splitting of that size doesn't show a real distortion. A guest's move off its site may be false too. Orbitals are Kohn–Sham ones at the supercell's one k-point, which misses the band edges, and count from that functional's own valence-band top with no correction for the cell's charge, so they aren't transition levels. The nearest atoms needn't all be bonded.", "host_band_edges_on_r²SCAN's_structure_with_the_mean_potentials_aligned": {"r²SCAN": {"valence_band_top_eV": 0.0, "conduction_band_bottom_eV": 1.87}, "HSE06": {"valence_band_top_eV": -0.21, "conduction_band_bottom_eV": 1.94}}, "host_static_permittivity_in_r²SCAN_principal_values": [11.2, 11.2, 11.2], "r²SCAN": {"moments_and_shares": "within VASP's atomic spheres", "by_charge": {"+2": {"no_atom_moved_in_this_functional": true, "nearest_atoms_Å": {"As": [2.46, 2.48, 2.48, 2.5], "Al": [2.91, 2.95, 2.95, 2.97, 3.0, 3.01]}, "largest_move_of_a_host_atom_Å": 0.2, "the_cell's_moment_μB": 0, "highest_filled_orbital": {"eV": -0.53, "percent_on_the_guest": 0}, "lowest_empty_orbital": {"eV": 1.6, "percent_on_the_guest": 25}}, "0": {"nearest_atoms_Å": {"Al": [2.57, 2.58, 2.58], "In": [2.68], "As": [2.9, 2.91, 2.91, 2.96, 2.96, 2.98]}, "largest_move_of_a_host_atom_Å": 0.28, "the_cell's_moment_μB": 0, "highest_filled_orbital": {"eV": 1.05, "percent_on_the_guest": 39}, "lowest_empty_orbital": {"eV": 2.2, "percent_on_the_guest": 3}}}}, "HSE06": {"moments_and_shares": "Hirshfeld's and Voronoi's, in our DFT code", "by_charge": {"+2": {"nearest_atoms_Å": {"As": [2.46, 2.48, 2.48, 2.49], "Al": [2.94, 2.96, 2.97, 2.98, 3.0, 3.0]}, "largest_move_of_a_host_atom_Å": 0.18, "the_cell's_moment_μB": 0, "highest_filled_orbital": {"eV": -0.58, "percent_on_the_guest": 0}, "lowest_empty_orbital": {"eV": 1.97, "percent_on_the_guest": 16}}, "0": {"nearest_atoms_Å": {"Al": [2.58, 2.59, 2.59], "In": [2.69], "As": [2.89, 2.9, 2.9, 2.96, 2.96, 2.97]}, "largest_move_of_a_host_atom_Å": 0.29, "the_cell's_moment_μB": 0, "highest_filled_orbital": {"eV": 1.17, "percent_on_the_guest": 25}, "lowest_empty_orbital": {"eV": 2.5, "percent_on_the_guest": 1}}}}, "DD-RSH-CAM": {"moments_and_shares": "Hirshfeld's and Voronoi's, in our DFT code", "by_charge": {"+2": {"nearest_atoms_Å": {"As": [2.47, 2.49, 2.49, 2.5], "Al": [2.94, 2.96, 2.97, 2.98, 3.0, 3.0]}, "largest_move_of_a_host_atom_Å": 0.18, "the_cell's_moment_μB": 0, "highest_filled_orbital": {"eV": -0.58, "percent_on_the_guest": 0}, "lowest_empty_orbital": {"eV": 2.13, "percent_on_the_guest": 15}}, "0": {"nearest_atoms_Å": {"Al": [2.6, 2.61, 2.61], "In": [2.71], "As": [2.89, 2.9, 2.9, 2.94, 2.95, 2.96]}, "largest_move_of_a_host_atom_Å": 0.31, "the_cell's_moment_μB": 0, "highest_filled_orbital": {"eV": 1.25, "percent_on_the_guest": 24}, "lowest_empty_orbital": {"eV": 2.59, "percent_on_the_guest": 1}}}}}, "structure": {"host": {"relaxed_in": "r²SCAN", "relaxed_by": "our DFT code", "cell": {"a": 5.781}, "sites": [["In", "1a", 0, 0, 0], ["Al", "3c", 0, 0.5, 0.5], ["As", "4e", 0.2605, 0.2605, 0.2605]], "starting_structure": "an ordered model of a disordered alloy, made by putting other elements into a structure from the Materials Project or the Crystallography Open Database and relaxing it with the learned potential PET-OMat"}, "defect_in_r²SCAN": {"supercell_vectors_Å": [[-5.781, -5.781, 5.781], [-5.781, 5.781, 5.781], [-5.781, 0.0, -11.561]], "the_16_nearest_atoms_from_the_guest_by_charge_Å": {"+2": [["As", -1.42, -1.4, -1.44], ["As", 1.47, -1.39, 1.44], ["As", -1.4, 1.46, 1.43], ["As", 1.46, 1.46, -1.41], ["Al", 0.04, -2.91, 0.0], ["Al", 0.03, 0.04, -2.95], ["Al", -2.95, 0.04, 0.0], ["Al", 0.04, 0.04, 2.97], ["Al", 0.03, 3.0, 0.01], ["Al", 3.01, 0.05, 0.02], ["As", -1.34, -4.39, 1.39], ["As", -4.41, -1.35, 1.39], ["As", -1.36, 1.43, -4.4], ["As", -4.38, 1.44, -1.4], ["As", 1.42, -4.39, -1.38], ["As", -1.36, -1.36, 4.43]], "0": [["Al", -1.54, -1.37, 1.53], ["Al", -1.52, 1.54, -1.39], ["Al", 1.39, 1.54, 1.53], ["In", 1.56, -1.52, -1.56], ["As", -0.09, -2.89, 0.08], ["As", 2.91, 0.11, 0.1], ["As", -0.1, 0.11, -2.91], ["As", -2.95, 0.12, 0.09], ["As", -0.1, 0.12, 2.95], ["As", -0.09, 2.97, 0.1], ["Al", 1.39, -4.28, 1.5], ["Al", -1.51, -4.28, -1.39], ["Al", 1.37, 1.51, -4.28], ["Al", 4.28, 1.52, -1.37], ["Al", -1.52, -1.37, -4.29], ["Al", 4.29, -1.37, 1.51]]}}}, "notes": {"on all the methods": ["Charges from +2 to 0 were calculated, in a supercell of 48 atoms whose images lie 10.0 Å apart. There, at one mean-value k-point, away from Γ, VASP relaxed 93 defect structures with PBEsol, and then, with r²SCAN, the best at each charge that the defect held. A relaxation stops, often at its first step in the second functional, once it is predicted to gain under 4 meV more in the first or 8 meV in the second (16 after its first step), and that gain is counted. One that runs out of steps may have up to 50 meV left. The size correction (after Kumagai and Oba) uses a static permittivity of 11.2. Of the structures in PBEsol, 72 began from random places, at charges of +2, +1 and 0. An earlier best structure at each such charge was also relaxed further in PBEsol, towards a tolerance of 0.2 meV. Where PBEsol left other forms near the best there, the lowest few were relaxed in r²SCAN too. Last, four in PBEsol began from the best structure of a nearby charge. That stage found no clearly lower state that is counted.", "No run was made at a negative charge, since the search stops where PBEsol shows no level of the defect's own for more electrons, so such a state isn't ruled out.", "Only its likeliest places and some random ones were calculated, so a lower one may have been missed.", "A guest that takes a host atom's site, and leaves that atom between the others, can count as this defect too, but the search often misses such forms. The values aren't compared with those of the two as separate defects, which may cost less.", "Only the nearest neighbours are listed, so longer bonds may be left out.", "Every value leaves out spin–orbit coupling, which in r²SCAN narrows the host's gap by 0.10 eV (5%).", "The host was relaxed with its symmetry kept. On a coarser k-mesh that both codes took, VASP's gap with the supercell's PAW files differs from our DFT code's in HSE06 by +0.001 eV (+0.0%), and in DD-RSH-CAM by +0.015 eV (+0.7%).", "DD-RSH-CAM's share of exact exchange comes from the electronic permittivity in r²SCAN, and wasn't made self-consistent. Fitted to the screening in the random-phase approximation on r²SCAN's bands, its inverse range is 1.19 Å⁻¹.", "The search can still miss a lower structure. In 91 settled defects of a random sample, twelve further random starting structures at each charge that they held lowered the least energy at some Fermi level by over 0.1 eV in 11, in r²SCAN's first supercell. The median of those falls was 0.4 eV (17% of the gap), and the largest 1.9 eV. Counting unstable charges too, 27 of 424 states fell by over 0.1 eV. This record's search had one more round than was tested there, and how often that still misses a structure wasn't measured.", "To scale any error here, 0.1 eV is 4.6% of this crystal's gap in HSE06. The tests and other runs of ours that the methods' notes cite mostly used earlier builds of the programs."], "on r²SCAN": ["Aligned by the mean electrostatic potential, HSE06's valence-band top lies 0.21 eV below r²SCAN's, and its conduction-band bottom 0.07 eV above r²SCAN's, whose gap is 1.87 eV with the supercell's settings. Unless it is said below, a deep level stays put while those edges move, so its depth changes by that edge's shift.", "With r²SCAN, VASP also relaxed the states that are stable or nearly so in a larger supercell, of 96 atoms whose images lie 14.2 Å apart, and corrected them likewise. That changed their energies by −0.01 eV at +2, 0.00 eV at +1 and −0.08 eV at 0. The results include those changes, while the structures and the relaxation that follows a capture are the first cell's. Any other charge takes the change of the nearest one that was repeated. Counting from the valence-band top, the first cell alone gave (+2/0) at 1.35 eV.", "The level (+2/0) takes more than one electron at once (negative U), and there the charge +1 lies 0.13 eV higher.", "At a charge of +2, it has 4 As at 2.46 to 2.50 Å and 5 Al at 2.91 to 3.00 Å. At a charge of 0, it has 3 Al at 2.57 Å, 1 In at 2.68 Å and 6 As at 2.90 to 2.98 Å.", "At a charge of 0 the defect can capture a hole from the valence-band top, which frees 1.19 eV. The atoms then rearrange, by 20.0 amu^½ Å in mass-weighted distance, and give 0.20 eV to phonons, so the emission peaks at 0.99 eV. Of that relaxation, 0.03 eV is the correction for the cell's size, mostly for the ions' polarisation beyond it. The motion and its forces are only those within the cell. An atom moves by 1.5 Å or more, even to the nearest copy of the final structure. Any error in HSE06's gap passes into these energies. This capture is at the level (+1/0), 1.19 eV above the valence-band top and 0.96 eV below the conduction-band bottom. That isn't among the levels above, since the state at a charge of +1 misses being stable by 0.13 eV where it comes nearest. In that state, with one unpaired electron and 38% of the atoms' spin on one Zn, it has 4 As at 2.59 Å, 4 Al at 2.92 to 2.97 Å and 2 In at 3.01 Å. One pair of parabolas doesn't describe so long a move, so the phonons' energy, the Huang–Rhys factor and the barrier can't be trusted. In our tests of an earlier version of this method in GaN, emission peaks were 0.15 to 0.9 eV too low, or 4 to 26% of its gap.", "With the Fermi level less than 0.05 eV above the valence-band top its energy is below zero, so it would form until it had pushed the Fermi level back.", "The chemical potentials rest on energies at 0 K in r²SCAN, by our DFT code, of the elements, the host and any competing phases, each relaxed within its symmetry and searched for lower magnetic states in small cells. Those phases were picked from lists of known and predicted crystals by earlier calculations and learned potentials' estimates, so one may have been missed. Unmeasured cells that seem to be only the host with a little of the guest weren't counted."], "on HSE06": ["Our DFT code then relaxed the perfect cell and three of the defect's structures in HSE06, on the same lattice. The perfect cell's atoms moved by up to 0.01 Å, which gained 0.00 eV, and the defect's structures were given the same moves beforehand. The valence-band top and the gap of 2.15 eV are HSE06's by our DFT code for the crystal's own cell, whose atoms were relaxed likewise, but on a k-mesh and with its symmetry kept. That hardly changed the gap.", "At each structure's end our DFT code searched for a lower electronic state, with the net spin free. The atoms were held in that search, so it can miss a state that is lower only once they have moved. For the states that count it found none more than 0.03 eV lower.", "With r²SCAN, VASP also relaxed the states that are stable or nearly so in a larger supercell, of 96 atoms whose images lie 14.2 Å apart, and corrected them likewise. That changed their energies by −0.01 eV at +2, 0.00 eV at +1 and −0.08 eV at 0. HSE06 wasn't run in that cell, and its energies at those charges are given the same changes. Any other charge takes the change of the nearest one that was repeated.", "As the Fermi level rises through the gap, the defect's charge goes from +2 to 0. (+2/0) lies 1.36 eV above the valence-band top and 0.79 eV below the conduction-band bottom. It takes more than one electron at once (negative U), and there the charge +1 lies 0.10 eV higher. No negative state was found to be stable in the gap.", "Counting from the valence-band top, the study from r²SCAN's energies, in the same gap, has (+2/0) at 1.32 eV.", "At a charge of +2, it has 4 As at 2.46 to 2.49 Å and 5 Al at 2.94 to 3.00 Å. At a charge of 0, it has 3 Al at 2.59 Å, 1 In at 2.69 Å and 6 As at 2.89 to 2.97 Å.", "The defect's own relaxation in HSE06 gained 0.01 eV at +2, 0.00 eV at +1 and 0.01 eV at 0.", "The following capture's numbers are only for information, and aren't settled, since one of its two states isn't counted as stable. At a charge of 0 the defect can capture a hole from the valence-band top, which frees 1.26 eV. The atoms then rearrange, by 20.0 amu^½ Å in mass-weighted distance, and give 0.22 eV to phonons, so the emission peaks at 1.04 eV. Of that relaxation, 0.02 eV is the correction for the cell's size, mostly for the ions' polarisation beyond it. The motion and its forces are only those within the cell. An atom moves by 1.5 Å or more, even to the nearest copy of the final structure. By the forces that set off that motion, the phonons' mean energy is 27 meV, and so the Huang–Rhys factor is 8.3. That makes the band 0.18 eV wide at half its height in the cold, and 0.26 eV at 300 K. The two states' parabolas cross 1.2 eV up, which is the classical barrier to capture without light. Any error in HSE06's gap passes into these energies. This capture is at the level (+1/0), 1.26 eV above the valence-band top and 0.89 eV below the conduction-band bottom. That isn't among the levels above, since the state at a charge of +1 misses being stable by 0.10 eV where it comes nearest. In that state, with one unpaired electron, it has 4 As at 2.59 Å, 4 Al at 2.93 to 2.97 Å and 2 In at 3.01 Å."], "on DD-RSH-CAM": ["Our DFT code then relaxed the perfect cell and three of the defect's structures in DD-RSH-CAM, on the same lattice. The perfect cell's atoms hardly moved. The valence-band top and the gap of 2.26 eV are DD-RSH-CAM's by our DFT code for the crystal's own cell, whose atoms were relaxed likewise, but on a k-mesh and with its symmetry kept. That hardly changed the gap. DD-RSH-CAM's share of exact exchange falls from 100% at short range to 11% at long range, which is the inverse of the crystal's electronic permittivity, and is half way between at 0.4 Å.", "At each structure's end our DFT code searched for a lower electronic state, with the net spin free. The atoms were held in that search, so it can miss a state that is lower only once they have moved. For the states that count it found none more than 0.03 eV lower.", "With r²SCAN, VASP also relaxed the states that are stable or nearly so in a larger supercell, of 96 atoms whose images lie 14.2 Å apart, and corrected them likewise. That changed their energies by −0.01 eV at +2, 0.00 eV at +1 and −0.08 eV at 0. DD-RSH-CAM wasn't run in that cell, and its energies at those charges are given the same changes. Any other charge takes the change of the nearest one that was repeated.", "As the Fermi level rises through the gap, the defect's charge goes from +2 to 0. (+2/0) lies 1.46 eV above the valence-band top and 0.80 eV below the conduction-band bottom. It takes more than one electron at once, but there the charge +1 lies 0.06 eV higher, so near that a negative U isn't shown. No negative state was found to be stable in the gap.", "Counting from the valence-band top, the study from r²SCAN's energies, in HSE06's gap of 2.2 eV, has (+2/0) at 1.32 eV. That puts (+2/0) 0.83 eV below HSE06's conduction-band bottom.", "At a charge of +2, it has 4 As at 2.47 to 2.50 Å and 6 Al at 2.94 to 3.00 Å. At a charge of 0, it has 3 Al at 2.60 Å, 1 In at 2.71 Å and 6 As at 2.89 to 2.96 Å.", "The defect's own relaxation in DD-RSH-CAM gained 0.01 eV at +2, 0.00 eV at +1 and 0.02 eV at 0.", "The following capture's numbers are only for information, and aren't settled, since one of its two states isn't counted as stable. At a charge of 0 the defect can capture a hole from the valence-band top, which frees 1.39 eV. The atoms then rearrange, by 20.1 amu^½ Å in mass-weighted distance, and give 0.20 eV to phonons, so the emission peaks at 1.19 eV. Of that relaxation, 0.02 eV is the correction for the cell's size, mostly for the ions' polarisation beyond it. The motion and its forces are only those within the cell. An atom moves by 1.5 Å or more, even to the nearest copy of the final structure. By the forces that set off that motion, the phonons' mean energy is 27 meV, and so the Huang–Rhys factor is 7.3. That makes the band 0.17 eV wide at half its height in the cold, and 0.25 eV at 300 K. The two states' parabolas cross 1.8 eV up, which is the classical barrier to capture without light. Any error in DD-RSH-CAM's gap passes into these energies. This capture is at the level (+1/0), 1.39 eV above the valence-band top and 0.87 eV below the conduction-band bottom. That isn't among the levels above, since the state at a charge of +1 misses being stable by 0.06 eV where it comes nearest. In that state, with one unpaired electron, it has 4 As at 2.59 Å, 4 Al at 2.93 to 2.98 Å and 2 In at 3.01 Å."]}, "run_times": ["HSE06 single point, with a search for lower states, in our DFT code, 2 runs (48 to 49 atoms): 124 to 380 s each on 8 vCPUs (AMD EPYC, Intel Xeon).", "HSE06 relaxation, with a search for lower states, in our DFT code, 5 runs (48 to 49 atoms): 80 to 469 s each on 8 vCPUs (AMD EPYC, Intel Xeon).", "HSE06 band edges of the host in our DFT code, 2 runs (8 atoms): 7 to 12 s each on 16 vCPUs (AMD EPYC).", "HSE06 relaxation of the host's own cell in our DFT code (8 atoms): 13 s on 8 vCPUs (AMD EPYC).", "DD-RSH-CAM single point, with a search for lower states, in our DFT code, 2 runs (48 to 49 atoms): 121 to 272 s each on 8 vCPUs (AMD EPYC, Intel Xeon).", "DD-RSH-CAM relaxation, with a search for lower states, in our DFT code, 5 runs (48 to 49 atoms): 56 to 691 s each on 8 vCPUs (AMD EPYC, Intel Xeon).", "DD-RSH-CAM band edges of the host in our DFT code, 2 runs (8 atoms): 8 to 15 s each on 16 vCPUs (AMD EPYC).", "DD-RSH-CAM relaxation of the host's own cell in our DFT code (8 atoms): 19 s on 8 vCPUs (AMD EPYC).", "HSE06 single point of a reference in our DFT code (2 atoms): 15 s on 8 vCPUs (AMD EPYC).", "r²SCAN single point, with a search for lower states, in our DFT code, 3 runs (48 to 49 atoms): 37 to 60 s each on 8 vCPUs (AMD EPYC, Intel Xeon).", "r²SCAN single point of a reference in our DFT code (2 atoms): 4 s on 8 vCPUs (AMD EPYC).", "G₀W₀ of the host in our DFT code (8 atoms): 47 s on 16 vCPUs (Intel Xeon).", "G₀W₀ of a doped supercell in our DFT code, 2 runs (49 atoms): 66 to 67 s each on 16 vCPUs (AMD EPYC)."]}